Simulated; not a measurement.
{"formula": "NiAsSe", "space_group": "P2_13", "property": "Raman spectrum", "method": {"name": "harmonic modes at Γ, from force constants by perturbation theory in r²SCAN", "program": "The DFT code, with our own scripts for the modes and their symmetries", "known_error": "In our tests on 8 metals, half of 23 measured Raman lines were met within 2.1%, but three were 13 to 15% off."}, "notes": ["Only a few kinds of bond are examined in naming a mode's motion, so it may also stretch others.", "The lines' areas aren't calculated.", "The k-points can move a metal's low modes far: in our tests a denser mesh raised one by half in one metal, and made a large imaginary one real in another."], "caution": "Some of these results are doubtful; see the notes after them.", "structure": {"cell": {"a": 5.843}, "sites": [["Ni", "4a", 0.0041, 0.0041, 0.0041], ["As", "4a", 0.6218, 0.6218, 0.6218], ["Se", "4a", 0.3795, 0.3795, 0.3795]], "relaxed_in": "r²SCAN", "starting_structure": "a measured one from the Crystallography Open Database"}, "values": {"lines_allowed_by_symmetry": 14, "strongest_line_cm-1": null, "strongest_line_percent_of_area": null, "strongest_line_efficiency_1e-9_per_cm_per_sr": null, "total_efficiency_1e-9_per_cm_per_sr": null, "lines": [{"frequency_cm-1": 107, "symmetry": "T", "kinetic_energy_and_motion": "Se 41%, As 39%, Ni 20%"}, {"frequency_cm-1": 116, "symmetry": "A", "kinetic_energy_and_motion": "As 43%, Se 42%, Ni 15%"}, {"frequency_cm-1": 131, "symmetry": "E", "kinetic_energy_and_motion": "As 39%, Ni 32%, Se 29%"}, {"frequency_cm-1": 163, "symmetry": "E", "kinetic_energy_and_motion": "Se 61%, As 38%"}, {"frequency_cm-1": 166, "symmetry": "T", "kinetic_energy_and_motion": "As 59%, Se 29%"}, {"frequency_cm-1": 170, "symmetry": "T", "kinetic_energy_and_motion": "Se 66%, Ni 19%"}, {"frequency_cm-1": 199, "symmetry": "T", "kinetic_energy_and_motion": "Se 54%, As 41%"}, {"frequency_cm-1": 208, "symmetry": "T", "kinetic_energy_and_motion": "Ni 89%; stretches Ni–As"}, {"frequency_cm-1": 209, "symmetry": "A", "kinetic_energy_and_motion": "Ni 81%, Se 17%"}, {"frequency_cm-1": 216, "symmetry": "A", "kinetic_energy_and_motion": "As 55%, Se 41%; stretches As–Se"}, {"frequency_cm-1": 228, "symmetry": "T", "kinetic_energy_and_motion": "Ni 54%, As 26%, Se 19%; stretches Ni–As"}, {"frequency_cm-1": 230, "symmetry": "E", "kinetic_energy_and_motion": "Ni 67%, As 23%; stretches Ni–As"}, {"frequency_cm-1": 239, "symmetry": "T", "kinetic_energy_and_motion": "As 53%, Se 36%; stretches As–Se"}, {"frequency_cm-1": 246, "symmetry": "T", "kinetic_energy_and_motion": "Ni 61%, As 28%; stretches Ni–As"}], "optical_modes_by_where_symmetry_allows_them": {"Raman": "3A + 3E", "Raman and infrared": "8T"}}, "ground_state": {"method": "r²SCAN", "program": "dft", "energy_above_hull_meV_per_atom": 0, "magnetic_order": "none"}, "notes_on_the_results": {"notes": ["In r²SCAN the crystal has no gap, so any laser would be in resonance.", "A separate calculation of its harmonic spectrum, by frozen waves, found no imaginary mode at its own wavevectors."]}, "run_times": {"this_property": ["r²SCAN DFPT Γ-point phonons with their ground state (12 atoms, 432 k-points): 22 min on 16 vCPUs (AMD EPYC)."]}}